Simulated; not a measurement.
{"formula": "K2Mo3As3", "space_group": "P-6m2", "property": "plasma frequency and Fermi velocity", "method": {"name": "r²SCAN+rVV10", "program": "The DFT code and BoltzTraP2 26.3.1", "known_error": "In our tests on 28 metals, its plasma frequencies missed the measured ones by 13% in the median and were mostly too high, most of all in the magnets Fe and FeSn, at 1.7 and 2.6 times the measured."}, "notes": ["BoltzTraP2 interpolated the bands from 132 irreducible k-points. The sums over the Fermi surface are at 300 K, without spin–orbit coupling. The plasma frequency is Drude's, unscreened. All electrons are taken to have one mean free path λ, which isn't calculated. Correlations that make electrons heavier are left out."], "caution": "Some of these results are doubtful; see the notes after them.", "structure": {"cell": {"a": 10.086, "c": 4.424}, "sites": [["K", "1a", 0, 0, 0], ["K", "3k", 0.2054, 0.7946, 0.5], ["Mo", "3j", 0.7604, 0.2396, 0], ["Mo", "3k", 0.5777, 0.4223, 0.5], ["As", "3j", 0.4931, 0.5069, 0], ["As", "3k", 0.8416, 0.1584, 0.5]], "relaxed_in": "r²SCAN+rVV10", "starting_structure": "a calculated one from the Open Quantum Materials Database"}, "values": {"plasma_frequency_eV": 1.64, "rms_fermi_velocity_1e5_m_per_s": 2.75, "resistivity_times_mean_free_path_1e-16_ohm_m2": 59.7, "lowest_plasma_frequency_eV": 0.71, "highest_plasma_frequency_eV": 2.65, "resistivity_times_mean_free_path_along_best_axis_1e-16_ohm_m2": 25.8, "resistivity_times_mean_free_path_along_worst_axis_1e-16_ohm_m2": 174}, "ground_state": {"method": "r²SCAN+rVV10", "program": "dft", "energy_above_hull_meV_per_atom": 0, "magnetic_order": "none"}, "notes_on_the_results": {"notes": ["The plasma frequency is 0.71 eV in the ab plane and 2.65 along c, with a root mean square of 1.64. On their own k-mesh, these sums have 0.33 states per eV and atom at the Fermi level.", "The resistivity times λ is 174 × 10⁻¹⁶ Ω m² in the ab plane and 25.8 along c, with a harmonic mean of 59.7.", "Its free electrons move almost only along one direction. Such a metal often opens a gap by a Peierls distortion, which needs a larger cell or less symmetry than the relaxation allows."]}, "run_times": {"this_property": ["r²SCAN+rVV10 single point with band energies, 5 runs (16 atoms, 144 k-points): from 17 s (bands at 30 k-points) to 61 s (bands at 320 k-points) on 16 vCPUs (AMD EPYC), summing to 3.3 min.", "BoltzTraP2, band interpolation and Boltzmann transport, 3 runs (16 atoms, 8 bands): from 2 s (30 irreducible k-points) to 2 s (132 irreducible k-points) on 4 vCPUs (Intel Xeon), summing to 6 s.", "Together these used 53 vCPU-minutes."]}}